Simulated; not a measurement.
{"formula": "Sc2Pd3Zn2", "space_group": "C2/m", "property": "plasma frequency and Fermi velocity", "method": {"name": "r²SCAN", "program": "The DFT code and BoltzTraP2 26.3.1", "known_error": "In our tests on 28 metals, its plasma frequencies missed the measured ones by 13% in the median and were mostly too high, most of all in the magnets Fe and FeSn, at 1.7 and 2.6 times the measured."}, "notes": ["BoltzTraP2 interpolated the bands from 3459 irreducible k-points. The sums over the Fermi surface are at 300 K, without spin–orbit coupling. The plasma frequency is Drude's, unscreened. All electrons are taken to have one mean free path λ, which isn't calculated. Correlations that make electrons heavier are left out."], "values": {"plasma_frequency_eV": 4.31, "rms_fermi_velocity_1e5_m_per_s": 4.99, "resistivity_times_mean_free_path_1e-16_ohm_m2": 14.5, "lowest_plasma_frequency_eV": 3.68, "highest_plasma_frequency_eV": 4.92, "resistivity_times_mean_free_path_along_best_axis_1e-16_ohm_m2": 11.6, "resistivity_times_mean_free_path_along_worst_axis_1e-16_ohm_m2": 18.6}, "structure": {"cell": {"a": 7.885, "b": 4.598, "c": 7.501, "beta": 121.28}, "sites": [["Sc", "4i", 0.2519, 0, 0.8306], ["Pd", "2a", 0, 0, 0], ["Pd", "4i", 0.4595, 0, 0.2686], ["Zn", "4i", 0.196, 0, 0.3966]], "relaxed_in": "r²SCAN", "starting_structure": "a calculated one from the Alexandria database"}, "ground_state": {"method": "r²SCAN", "program": "dft", "energy_above_hull_meV_per_atom": 43, "magnetic_order": "none"}, "notes_on_the_results": {"notes": ["The plasma frequency is 4.92 eV at 4° from c, 4.24 along b and 3.68 at 4° from the normal to the bc plane, with a root mean square of 4.31. On their own k-mesh, these sums have 0.47 states per eV and atom at the Fermi level.", "The resistivity times λ is 11.6 × 10⁻¹⁶ Ω m² at 5° from c, 15.0 along b and 18.6 at 5° from the normal to the bc plane, with a harmonic mean of 14.5."]}, "run_times": {"this_property": ["r²SCAN single point with band energies, 8 runs (7 atoms, 360 k-points): from 9 s (bands at 172 k-points) to 21 s (bands at 1,730 k-points) on 16 vCPUs (AMD EPYC), summing to 2.0 min.", "BoltzTraP2, band interpolation and Boltzmann transport, 3 runs (7 atoms, 4 bands): from 7 s (172 irreducible k-points) to 14 s (1,272 irreducible k-points) on 4 vCPUs (AMD EPYC), summing to 28 s.", "BoltzTraP2, band interpolation and Boltzmann transport (7 atoms, 4 bands, 3,459 irreducible k-points): 39 s on 32 vCPUs (AMD EPYC).", "Together these used 55 vCPU-minutes."]}}